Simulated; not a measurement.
{"material": "amorphous SiO₂/largely crystalline HfO₂ with an oxide layer of 50% Na and 50% Ti", "family": "dipole layers between amorphous silica and largely crystalline hafnia", "design": {"dopant": "Ti", "codopant": "Na", "share": 50}, "added_cations_1e14_per_cm2": {"Na": 3.63, "Ti": 3.63}, "method": "Learned potentials made this structure. NEP89 quenched the two films, and PET-MAD relaxed them, and then, with every mass set to 25 u, melted the middle of the stack at 5000 K, held it at 3200 K for 4.5 ps, cooled it to 1400 K in 9 ps and then to 100 K, and relaxed it. r²SCAN at 500 eV (PAW, Γ point, dipole correction) then relaxed it for up to 12 steps, towards 0.12 eV/Å. Atoms tagged 0 stayed where the potentials put them, and those tagged 2 moved as one body. The undoped stacks' and crystalline oxides' values were calculated beforehand in the DFT code, with the same PAW files. A threshold shift is the vacuum step of a blank, which is the same stack with a layer of HfO₂, less this stack's.", "check_against_measurements": "This method missed its check: for six elements, differences between mean shifts were 0.32 V off, where 0.25 was allowed and predicting no change gives 0.44. That supports a large change's direction, and not its size. The other quantities are unchecked. No measured shift was compared for Na. Measured with Ti alone, in other stacks: about +0.25 V for 1 nm of its oxide (Maeng et al., Applied Physics Letters 96, 082905, 2010).", "limits": "There is no silicon channel, gate metal or fixed charge, and the layer was put at the interface by hand. The potentials have no explicit long-range electrostatics. PET-MAD's energies favour large dipoles more than r²SCAN's do, so it probably exaggerates differences between layers. The slab's free faces can set its gap. The melt's height is fixed by an assumed volume for each oxide, which the added thickness mostly repeats.", "note": "This is one small glass. Its step scatters from glass to glass by 0.6 to 1.2 V, depending on the layer, so only the mean of many is a prediction. A state's shares are as the DFT code divides it among the atoms, and another division would give other shares.", "zero_of_the_shifts": "The blank only adds HfO₂ to HfO₂, which should shift nothing, yet its vacuum step lies 0.26 ± 0.05 V from that of the stack with no layer, for an unknown cause. So the zero of these shifts is unsure by about that much, and those from the blank were mostly more negative than the measured ones.", "threshold_shift_of_all_cells_V": {"mean": -0.97, "standard_error": 0.075, "cells": 127, "mean_from_the_stack_with_no_layer": -0.704}, "r2SCAN": {"vacuum_step_hafnia_less_silica_eV": -0.379, "slab_gap_eV": 3.235, "highest_filled_state_shares": {"O": 0.95, "Si": 0.0, "Hf": 0.04, "Ti": 0.0, "Na": 0.0}, "lowest_empty_state_shares": {"O": 0.2, "Si": 0.01, "Hf": 0.01, "Ti": 0.77, "Na": 0.0}, "threshold_shift_V": -0.619, "largest_force_left_eV_per_angstrom": 0.077, "dopants": {"Na": {"effective_coordination_number": 3.84, "oxygen_bond_angstrom": 2.375, "share_of_its_oxygens_on_Si": 0.33, "share_of_its_oxygens_on_Hf": 0.53}, "Ti": {"effective_coordination_number": 3.83, "oxygen_bond_angstrom": 1.833, "share_of_its_oxygens_on_Si": 0.4, "share_of_its_oxygens_on_Hf": 0.47}}, "Si_O_Si_bridges": 46, "oxygens_on_one_Si": 5, "O_O_bonds": 0}, "structure_from_the_learned_potentials": {"cell_angstrom": [10.5, 10.5, 29.0], "elements": "O O Si Si Si Si O Si O O O Si O O O O O O O O Si Si Si Si O O O O O O O Si O O O O O O Si O Si O O O Si Si Si Si O O Si Si Si O O O Si O O O O O O Si Si Si O O O O O O Hf O O O Hf O Hf O O Hf Hf O Hf O O O O Hf O Hf Hf O O O O O O O O O O O O O O O O Hf O O Hf Hf O Hf O O O O Hf Hf Hf O Hf Hf Hf Hf O O O O O O Hf O O O O Hf Hf O O Hf Ti Ti O O O Ti Ti O O O Na O O Na O O Na Na", "tags": "010000111110011101010010010000100010011011011011111011111011000100110000112111222221222122211122112221212111111212222112121212211211222112112121111111111111111111", "positions_angstrom": [[1.488, 1.186, 7.187], [3.778, 1.452, 10.31], [5.208, 3.607, 6.531], [2.001, 6.512, 8.752], [0.108, 1.765, 7.881], [2.524, 10.424, 6.961], [0.399, 3.64, 11.166], [8.21, 0.908, 12.238], [3.189, 2.884, 12.77], [3.574, 8.11, 12.299], [7.066, 2.035, 12.103], [10.142, 4.735, 8.181], [2.964, 9.984, 8.48], [10.029, 8.611, 10.383], [4.664, 9.526, 10.41], [8.115, 0.195, 13.679], [0.076, 7.246, 5.387], [7.811, 7.902, 13.724], [6.92, 10.474, 6.399], [5.922, 9.222, 12.676], [5.449, 0.636, 6.733], [6.545, 5.991, 6.672], [4.881, 5.479, 11.958], [3.738, 6.014, 6.396], [5.057, 3.62, 8.147], [6.677, 3.778, 10.098], [7.717, 6.801, 5.916], [5.443, 2.107, 6.054], [2.614, 6.814, 5.563], [1.752, 9.341, 6.029], [1.856, 7.177, 10.214], [5.653, 4.68, 9.21], [9.348, 0.839, 7.372], [1.266, 7.563, 7.755], [7.59, 7.962, 10.928], [9.539, 5.99, 7.36], [3.376, 6.123, 7.981], [5.919, 6.643, 12.333], [9.671, 4.688, 10.992], [9.103, 8.836, 6.502], [4.439, 9.402, 12.013], [0.124, 1.652, 9.498], [10.342, 3.314, 7.401], [9.654, 1.588, 12.085], [6.973, 3.578, 11.668], [9.23, 7.217, 6.316], [3.155, 1.56, 11.853], [6.87, 7.915, 12.388], [4.668, 5.35, 10.337], [9.17, 4.553, 9.463], [0.323, 2.019, 11.07], [4.172, 0.146, 9.358], [2.574, 7.148, 13.261], [8.402, 4.35, 11.978], [10.16, 6.17, 11.406], [1.166, 7.954, 12.568], [0.538, 7.537, 11.134], [7.96, 9.428, 8.596], [1.584, 1.208, 11.625], [8.122, 10.442, 10.958], [6.523, 4.466, 6.105], [3.907, 4.44, 5.968], [3.986, 0.092, 6.213], [8.455, 9.101, 10.139], [1.427, 7.761, 6.139], [8.323, 10.082, 7.17], [5.714, 4.179, 12.487], [3.463, 5.676, 12.743], [5.176, 6.732, 6.205], [1.083, 5.178, 8.792], [6.45, 5.825, 8.323], [5.37, 0.556, 8.352], [7.574, 1.82, 19.466], [2.31, 2.958, 19.662], [7.549, 4.302, 21.791], [0.582, 8.446, 17.778], [5.9, 9.704, 18.223], [9.314, 5.715, 19.848], [7.55, 8.082, 23.169], [0.555, 6.836, 21.588], [4.05, 4.307, 21.8], [5.8, 5.418, 22.074], [4.048, 8.085, 23.175], [4.067, 5.652, 17.962], [5.8, 0.174, 22.082], [0.55, 4.306, 21.8], [9.3, 1.537, 23.562], [4.139, 3.153, 17.887], [2.299, 1.541, 23.57], [4.05, 2.837, 23.194], [5.8, 1.539, 23.56], [0.565, 7.07, 19.419], [7.562, 7.093, 19.452], [9.313, 2.972, 19.596], [2.3, 9.234, 23.606], [2.3, 3.986, 23.613], [4.108, 0.404, 18.02], [8.941, 9.398, 15.95], [9.296, 3.982, 23.611], [0.553, 9.56, 21.79], [4.042, 1.588, 21.607], [5.767, 5.688, 19.964], [2.298, 6.791, 23.553], [4.022, 8.361, 17.575], [7.548, 1.584, 21.605], [0.546, 0.43, 18.024], [2.314, 3.807, 15.718], [7.539, 0.453, 17.966], [7.44, 3.227, 17.931], [5.794, 4.377, 18.404], [7.532, 8.46, 17.942], [4.038, 6.836, 21.589], [9.292, 9.645, 18.131], [0.552, 8.084, 23.174], [5.802, 9.23, 23.601], [2.3, 0.18, 22.087], [7.55, 9.556, 21.783], [5.833, 0.422, 19.923], [5.704, 8.209, 19.608], [4.048, 9.561, 21.79], [2.223, 9.752, 18.197], [0.55, 2.837, 23.194], [4.072, 1.798, 19.501], [9.301, 6.787, 23.542], [0.523, 1.837, 19.463], [9.3, 5.417, 22.074], [2.299, 5.424, 22.078], [4.028, 7.031, 19.448], [5.791, 2.957, 19.837], [5.803, 3.983, 23.612], [9.343, 8.226, 19.622], [2.352, 8.214, 19.58], [5.798, 6.79, 23.54], [0.552, 1.589, 21.607], [7.55, 2.835, 23.19], [2.334, 5.653, 19.915], [9.284, 0.437, 19.896], [9.298, 9.227, 23.6], [0.698, 5.713, 17.934], [9.174, 4.448, 18.106], [9.301, 0.174, 22.083], [2.641, 10.042, 16.049], [7.548, 6.83, 21.586], [2.356, 4.382, 18.218], [7.581, 9.405, 14.884], [2.201, 4.22, 13.893], [9.45, 4.436, 16.104], [0.615, 3.19, 17.798], [7.453, 5.703, 17.997], [0.304, 3.197, 15.779], [3.987, 8.917, 15.829], [3.823, 0.278, 12.643], [2.309, 0.44, 19.916], [3.213, 7.72, 14.713], [1.198, 6.948, 16.096], [1.549, 6.022, 14.032], [5.834, 9.534, 15.818], [0.252, 10.368, 14.468], [0.576, 3.621, 13.865], [10.324, 1.612, 15.619], [9.544, 5.528, 13.972], [3.536, 1.783, 16.098]]}, "structure_after_r2SCAN": {"cell_angstrom": [10.5, 10.5, 29.0], "elements": "O O Si Si Si Si O Si O O O Si O O O O O O O O Si Si Si Si O O O O O O O Si O O O O O O Si O Si O O O Si Si Si Si O O Si Si Si O O O Si O O O O O O Si Si Si O O O O O O Hf O O O Hf O Hf O O Hf Hf O Hf O O O O Hf O Hf Hf O O O O O O O O O O O O O O O O Hf O O Hf Hf O Hf O O O O Hf Hf Hf O Hf Hf Hf Hf O O O O O O Hf O O O O Hf Hf O O Hf Ti Ti O O O Ti Ti O O O Na O O Na O O Na Na", "tags": "010000111110011101010010010000100010011011011011111011111011000100110000112111222221222122211122112221212111111212222112121212211211222112112121111111111111111111", "positions_angstrom": [[1.488, 1.186, 7.187], [3.795, 1.433, 10.301], [5.208, 3.607, 6.531], [2.001, 6.512, 8.752], [0.108, 1.765, 7.881], [2.524, 10.424, 6.961], [0.406, 3.638, 11.086], [8.221, 0.87, 12.228], [3.349, 2.786, 12.739], [3.569, 7.993, 12.155], [7.071, 1.99, 12.059], [10.142, 4.735, 8.181], [2.964, 9.984, 8.48], [10.02, 8.59, 10.352], [4.676, 9.483, 10.344], [8.084, 0.161, 13.657], [0.076, 7.246, 5.387], [7.924, 7.865, 13.567], [6.92, 10.474, 6.399], [5.898, 9.132, 12.602], [5.449, 0.636, 6.733], [6.545, 5.991, 6.672], [4.936, 5.43, 11.934], [3.738, 6.014, 6.396], [5.057, 3.62, 8.147], [6.683, 3.764, 10.078], [7.717, 6.801, 5.916], [5.443, 2.107, 6.054], [2.614, 6.814, 5.563], [1.752, 9.341, 6.029], [1.843, 7.167, 10.211], [5.653, 4.68, 9.21], [9.348, 0.839, 7.372], [1.266, 7.563, 7.755], [7.563, 7.895, 10.83], [9.539, 5.99, 7.36], [3.376, 6.123, 7.981], [5.969, 6.575, 12.338], [9.673, 4.679, 10.957], [9.103, 8.836, 6.502], [4.428, 9.302, 11.929], [0.141, 1.621, 9.486], [10.342, 3.314, 7.401], [9.643, 1.576, 12.025], [6.994, 3.532, 11.642], [9.23, 7.217, 6.316], [3.18, 1.485, 11.833], [6.893, 7.868, 12.314], [4.675, 5.342, 10.323], [9.146, 4.566, 9.439], [0.334, 2.014, 11.054], [4.172, 0.146, 9.358], [2.572, 7.044, 13.13], [8.422, 4.305, 11.948], [10.149, 6.161, 11.381], [1.165, 7.982, 12.538], [0.519, 7.532, 11.119], [7.96, 9.428, 8.596], [1.597, 1.212, 11.62], [8.113, 10.37, 10.978], [6.523, 4.466, 6.105], [3.907, 4.44, 5.968], [3.986, 0.092, 6.213], [8.446, 9.064, 10.119], [1.427, 7.761, 6.139], [8.323, 10.082, 7.17], [5.747, 4.129, 12.473], [3.504, 5.591, 12.667], [5.176, 6.732, 6.205], [1.083, 5.178, 8.792], [6.45, 5.825, 8.323], [5.37, 0.556, 8.352], [7.819, 1.621, 19.087], [2.564, 2.769, 19.239], [7.808, 4.11, 21.406], [0.854, 8.256, 17.458], [6.158, 9.518, 17.867], [9.562, 5.523, 19.484], [7.808, 7.891, 22.785], [0.813, 6.644, 21.203], [4.308, 4.116, 21.415], [6.059, 5.227, 21.689], [4.306, 7.894, 22.79], [4.316, 5.456, 17.577], [6.058, -0.018, 21.697], [0.808, 4.115, 21.415], [9.558, 1.345, 23.178], [4.405, 2.949, 17.479], [2.557, 1.35, 23.185], [4.308, 2.646, 22.809], [6.058, 1.347, 23.175], [0.82, 6.864, 19.062], [7.804, 6.899, 19.061], [9.553, 2.776, 19.267], [2.558, 9.042, 23.222], [2.558, 3.794, 23.228], [4.366, 0.198, 17.673], [9.366, 9.183, 15.637], [9.554, 3.79, 23.227], [0.811, 9.369, 21.405], [4.3, 1.397, 21.222], [6.019, 5.499, 19.574], [2.557, 6.6, 23.168], [4.201, 8.167, 17.25], [7.807, 1.392, 21.22], [0.805, 0.239, 17.669], [2.475, 3.729, 15.53], [7.804, 0.253, 17.563], [7.688, 3.02, 17.574], [6.042, 4.18, 18.022], [7.79, 8.263, 17.527], [4.296, 6.645, 21.204], [9.569, 9.45, 17.792], [0.81, 7.892, 22.79], [6.06, 9.038, 23.217], [2.558, -0.012, 21.703], [7.808, 9.365, 21.399], [6.11, 0.244, 19.544], [5.956, 8.011, 19.217], [4.306, 9.369, 21.405], [2.475, 9.56, 17.886], [0.808, 2.645, 22.81], [4.325, 1.622, 19.116], [9.559, 6.595, 23.157], [0.771, 1.646, 19.101], [9.558, 5.226, 21.689], [2.558, 5.232, 21.694], [4.268, 6.829, 19.075], [6.033, 2.777, 19.461], [6.061, 3.792, 23.228], [9.583, 8.022, 19.254], [2.604, 8.028, 19.263], [6.056, 6.598, 23.156], [0.81, 1.397, 21.222], [7.808, 2.643, 22.806], [2.581, 5.466, 19.516], [9.533, 0.245, 19.519], [9.557, 9.035, 23.215], [0.907, 5.506, 17.563], [9.415, 4.237, 17.786], [9.56, -0.018, 21.698], [2.878, 9.914, 15.713], [7.806, 6.639, 21.201], [2.597, 4.192, 17.794], [7.838, 9.276, 14.82], [2.325, 4.147, 13.739], [9.601, 4.158, 15.779], [0.805, 2.973, 17.454], [7.707, 5.508, 17.618], [0.464, 2.929, 15.492], [4.18, 8.745, 15.539], [3.777, 0.148, 12.587], [2.564, 0.265, 19.553], [3.249, 7.512, 14.573], [1.166, 6.834, 15.787], [1.503, 5.905, 13.785], [6.032, 9.358, 15.608], [0.756, 9.992, 14.311], [0.758, 3.443, 13.633], [10.548, 1.342, 15.218], [9.591, 5.356, 13.867], [3.888, 1.624, 15.661]]}, "run_times": ["melt and quench of 2 cells with the learned potential PET-MAD, 64 runs (162 atoms): 1,758 to 5,861 s each on 4 vCPUs (AMD EPYC, Intel Xeon).", "r²SCAN relaxation, 127 runs (162 atoms): 90 to 885 s each on 16 vCPUs (AMD EPYC, Intel Xeon).", "HSE06 single point, 4 runs (162 atoms): 445 to 780 s each on 16 vCPUs (AMD EPYC, Intel Xeon)."]}